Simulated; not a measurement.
{"subject": "Diffusion of one P adatom on Cu(111)", "series": ["Adatoms on Cu(111), in which the adatom changes", "P adatoms on metals' close-packed faces, in which the substrate's metal changes"], "substrate": "The cell has Cu₆₄ and one adatom, in 10.07 × 10.07 Å at 60°, and is 21.7 Å high. It was cut from the fcc crystal (a = 3.561 Å in r²SCAN+rVV10), with close-packed rows along x, and its lowest 32 atoms are held. The clean slab was relaxed in each semilocal method, also from one random shake, which found nothing lower by over 0.02 eV. No other reconstruction was tried, whatever the real face does.", "method": {"r²SCAN+rVV10": "Plane-wave PAW in the DFT code, with a cutoff of 450 eV (the middle of a smooth one), 3 × 3 k-points centred on Γ, Gaussian smearing of 0.15 eV extrapolated to zero, and a dipole correction. Sites and saddles were run without spin, unless a test of each found a lower magnetic state. Each site and saddle is converged to 0.03 eV/Å on DFT's own forces, and each saddle's DFT curvature along its path is negative or nearly zero, unless a doubt says otherwise. Forces had an SCF tolerance of 1e-6 eV an atom, which is looser than the default. Each energy had the default, and the program's search for lower electronic states.", "PBEsol": "Converged in the same way at its own lattice constant (+0.1%), with a cutoff of 420 eV. Its points began at r²SCAN+rVV10's, and it had no search of its own for other sites or paths.", "RPBE": "Converged in the same way at its own lattice constant (+3.2%), with a cutoff of 420 eV. Its points began at r²SCAN+rVV10's, and it had no search of its own for other sites or paths.", "search": "The learned potential PET-MAD-S v1.6.0, corrected to this case's 8 r²SCAN+rVV10 points, proposed the structures. From 6 unlike places it found 2 sites and traced 2 paths between sites. Exchange with the surface's atoms isn't covered. Every energy here is DFT's, but which sites a saddle joins, and the stability of each point in other directions, rest on that corrected potential.", "left_out": "The energies have no zero-point or thermal part, and no spin–orbit coupling. The cell is neutral, and the surface has no defects but those named."}, "known_errors": ["Against 87 measured barriers on flat faces, mostly of metals, r²SCAN+rVV10's median error is 26% (0.08 eV), more often too high than too low, which misses our mark of 20%. Between cases that share an adatom or a substrate and differ by over 0.1 eV, it has the right order in 169 of 186 pairs, with a mean error of 47% of the mean difference. The measurements have errors too, and those of different laboratories sometimes differ severalfold. On the 67 that all three have, the median errors are 25% in r²SCAN+rVV10, 26% in PBEsol and 19% in RPBE.", "Against 26 measured adsorption energies of metal atoms, nearly all on metals, r²SCAN+rVV10's median error is 26% (0.53 eV; always guessing the measured median gives 15%), and it binds too strongly in 21. That misses our mark of 10%.", "A harder search from other starts, begun on another potential, was made for 24 random cases of this sort. It changed none of 31 barriers by over 0.03 eV, and 2 more had a value in only one of the searches. Rearranged structures are only met by chance, and it met one over 0.1 eV below the usual search's lowest in 1 of those cases. In one its lowest site was 1.6 eV (20%) higher.", "In 15 random cases on flat metals, two more layers with a finer k-mesh and more vacuum changed barriers by a mean of 0.01 eV (2% of their mean size) and at most 0.03 eV, and adsorption energies by a mean of 0.04 eV (1% or less of their mean size) and at most 0.14 eV. In 1 case the larger cell gave no barrier. In one more the two cells' lowest sites were unlike structures, 2.8 eV apart.", "In 11 random cases on flat metals, a wider cell changed barriers by a mean of 0.01 eV (3% of their mean size) and at most 0.07 eV, and adsorption energies by a mean of 0.04 eV (1% of their mean size) and at most 0.11 eV. In one more the two cells' lowest sites were unlike structures, 1.1 eV apart."], "meanings": "An adsorption energy is from the clean slab and the free atom, and is negative where the atom binds. A barrier for hopping is the highest saddle on the lowest route that was found from the adatom's lowest site to a copy of it, less that site's energy. A structure counts as rearranged, and not as a site, if an atom of the slab has left its place, or if the adatom lies over 2 Å below where it would touch the slab from above (by covalent radii).", "energies_eV": {"barrier for hopping, in the easiest direction": {"r²SCAN+rVV10": 0.074, "PBEsol": 0.073, "RPBE": 0.076}, "adsorption energy": {"r²SCAN+rVV10": -3.856, "PBEsol": -4.146, "RPBE": -3.291}}, "agreement_between_methods": ["The barrier for hopping spans 0.003 eV among these 3 methods, or 4% of their mean size.", "The adsorption energy spans 0.855 eV among these 3 methods, or 23% of their mean size.", "They agree on the sign of each energy that more than one of them gives."], "rates_per_second": {"about": "At 25, 100, 250 and 400 °C, for crossing one copy of that saddle from the site that its barrier counts from, by transition-state theory with no tunnelling or recrossing. Every method takes r²SCAN+rVV10's prefactors, which treat the adatom alone, on a held slab, as a quantum harmonic oscillator. The prefactors haven't been checked against measurements, and an error of 0.1 eV in a barrier changes a rate 49-fold at 25 °C and 5.6-fold at 400 °C.", "hopping, in the easiest direction": {"prefactor": "4.6e12, 4.6e12, 4.5e12, 4.5e12 (from vibrations of 5.7, 5.7 and 10.0 THz at the site, and 7.4 and 9.9 THz across the saddle)", "note": "The barrier is under 3 kT from 25 °C in r²SCAN+rVV10, PBEsol and RPBE. The motion is then no longer by separate hops, and the rate is only a scale.", "r²SCAN+rVV10": "2.6e11, 4.6e11, 8.8e11, 1.3e12", "PBEsol": "2.7e11, 4.7e11, 9.0e11, 1.3e12", "RPBE": "2.4e11, 4.3e11, 8.4e11, 1.2e12", "fastest_over_slowest": "1.1, 1.1, 1.1, 1.1"}}, "routes_in_r²SCAN+rVV10": {"barrier for hopping, in the easiest direction": "Routes of this height span the whole plane. On the corrected potential one of them has 2 moves, of 1.5 and 1.5 Å, and advances by (2.5, 0.0) Å."}, "sites_and_saddles_in_r²SCAN+rVV10": {"lowest site": {"place": "an fcc hollow (above no atom of the second layer)", "nearest_neighbours_A": "3 Cu at 2.21", "height_over_the_clean_slab's_outermost_atom_A": 1.63, "most_displaced_atom_of_the_slab": "Cu, by 0.09 Å", "adatom's_Bader_charge_e": -0.31, "adatom's_Hirshfeld_moment_muB": 0.0, "change_in_the_work_function_eV": 0.19, "atoms_around_the_adatom_A": "P 0.00 0.00 0.00; Cu 0.00 1.53 -1.58; Cu 1.33 -0.77 -1.59; Cu -1.33 -0.77 -1.58; Cu 2.51 1.45 -1.60; Cu 0.00 -2.91 -1.60; Cu -2.52 1.45 -1.60; Cu 1.25 0.72 -3.65; Cu 0.00 -1.44 -3.65; Cu -1.25 0.72 -3.65; Cu 3.80 -0.73 -1.64"}, "saddle of the hop": {"energy_over_the_lowest_site_eV": 0.074, "place": "0.3 Å from a bridge", "nearest_neighbours_A": "2 Cu at 2.17, 1 Cu at 2.35", "height_over_the_clean_slab's_outermost_atom_A": 1.61, "most_displaced_atom_of_the_slab": "Cu, by 0.16 Å", "adatom's_Bader_charge_e": -0.33, "adatom's_Hirshfeld_moment_muB": 0.0, "change_in_the_work_function_eV": 0.19, "adatom's_rough_share_of_the_motion_along_the_path": 0.75, "atoms_around_the_adatom_A": "P 0.00 0.00 0.00; Cu 0.46 -1.36 -1.62; Cu -0.95 1.08 -1.62; Cu 1.60 0.92 -1.46; Cu -2.04 -1.18 -1.50; Cu 2.95 -1.24 -1.60; Cu 0.40 3.17 -1.60; Cu 0.39 0.23 -3.62; Cu -0.87 -3.44 -1.61; Cu -3.42 0.97 -1.61; Cu 1.68 -3.45 -1.63; Cu -2.14 3.18 -1.63"}, "other site 1": {"energy_over_the_lowest_site_eV": 0.046, "place": "an hcp hollow (above an atom of the second layer)", "nearest_neighbours_A": "3 Cu at 2.21", "height_over_the_clean_slab's_outermost_atom_A": 1.65, "most_displaced_atom_of_the_slab": "Cu, by 0.09 Å", "adatom's_Bader_charge_e": -0.31, "adatom's_Hirshfeld_moment_muB": 0.0, "change_in_the_work_function_eV": 0.2, "atoms_around_the_adatom_A": "P 0.00 0.00 0.00; Cu -1.32 0.76 -1.60; Cu 0.00 -1.52 -1.60; Cu 1.32 0.76 -1.60; Cu -2.52 -1.45 -1.62; Cu 2.52 -1.45 -1.62; Cu 0.00 2.91 -1.62; Cu 0.00 0.00 -3.66"}}, "clean_surface": {"work_function_eV": {"r²SCAN+rVV10": 4.93, "PBEsol": 4.93, "RPBE": 4.6}, "top_layer's_d_band_centre_from_the_Fermi_level_eV": {"r²SCAN+rVV10": {"Cu": -2.63}}}, "free_atom": {"moment_muB": {"r²SCAN+rVV10": 3.0, "PBEsol": 3.0, "RPBE": 3.0}}, "run_times": ["r²SCAN+rVV10 relaxation of a bulk metal in the DFT code (1 atoms): 8 s on 8 vCPUs (AMD EPYC).", "r²SCAN+rVV10 relaxation of a clean slab (64 atoms): 268 s on 16 vCPUs (AMD EPYC).", "search for sites and paths on the learned potential PET-MAD-S v1.6.0 (65 atoms): 101 s on 8 vCPUs (AMD EPYC).", "r²SCAN+rVV10 single points that steer the search in the DFT code (65 atoms): 137 s on 16 vCPUs (Intel Xeon).", "search for sites and paths on the learned potential PET-MAD-S v1.6.0, corrected to the DFT points so far, 2 runs (65 atoms): 126 to 154 s each on 8 vCPUs (AMD EPYC).", "r²SCAN+rVV10 points that settle a minimum, and its search for lower states, in the DFT code, 2 runs (65 atoms): 397 to 543 s each on 16 vCPUs (AMD EPYC, Intel Xeon).", "r²SCAN+rVV10 points that settle a saddle, and its search for lower states, in the DFT code (65 atoms): 711 s on 16 vCPUs (Intel Xeon).", "r²SCAN+rVV10 single point of a clean slab, with the search for lower states, in the DFT code (64 atoms): 239 s on 16 vCPUs (AMD EPYC).", "r²SCAN+rVV10 states of a free atom in the DFT code (1 atoms): 36 s on 8 vCPUs (AMD EPYC).", "r²SCAN+rVV10 single points for the adatom's vibrations in the DFT code, 2 runs (65 atoms): 255 to 320 s each on 16 vCPUs (Intel Xeon, Intel Xeon 6975P-C).", "PBEsol relaxation of a bulk metal in the DFT code (1 atoms): 7 s on 8 vCPUs (AMD EPYC).", "PBEsol relaxation of a clean slab, 2 runs (64 atoms): 11 to 136 s each on 16 vCPUs (AMD EPYC).", "PBEsol single point of a clean slab, with the search for lower states, in the DFT code (64 atoms): 141 s on 16 vCPUs (AMD EPYC).", "PBEsol states of a free atom in the DFT code (1 atoms): 12 s on 8 vCPUs (AMD EPYC).", "PBEsol points that settle a minimum, and its search for lower states, in the DFT code, 2 runs (65 atoms): 194 to 229 s each on 16 vCPUs (AMD EPYC, Intel Xeon 6975P-C).", "PBEsol points that settle a saddle, and its search for lower states, in the DFT code (65 atoms): 582 s on 16 vCPUs (Intel Xeon).", "RPBE relaxation of a bulk metal in the DFT code (1 atoms): 6 s on 8 vCPUs (AMD EPYC).", "RPBE relaxation of a clean slab, 2 runs (64 atoms): 14 to 157 s each on 16 vCPUs (AMD EPYC).", "RPBE single point of a clean slab, with the search for lower states, in the DFT code (64 atoms): 157 s on 16 vCPUs (AMD EPYC).", "RPBE states of a free atom in the DFT code (1 atoms): 13 s on 8 vCPUs (AMD EPYC).", "RPBE points that settle a minimum, and its search for lower states, in the DFT code, 2 runs (65 atoms): 190 to 222 s each on 16 vCPUs (Intel Xeon).", "RPBE points that settle a saddle, and its search for lower states, in the DFT code (65 atoms): 258 s on 16 vCPUs (Intel Xeon)."]}